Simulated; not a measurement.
{"formula": "Sr2MgZn2Sn2(PO4)4", "space_group": "P1", "property": "spin–orbit splittings at the band edges", "method": {"name": "r²SCAN with spin–orbit coupling", "program": "dft", "known_error": "In our tests on 11 semiconductors with no atom heavier than tellurium, r²SCAN's split-off energies were typically 5% under the measured ones (in Carrier and Wei, arXiv:cond-mat/0403409), while its gaps are usually too narrow, and its spin splittings have had only one test against measurement (Sakano et al., arXiv:1205.3005)."}, "notes": ["The bands, and so the gap, were made self-consistent with spin–orbit coupling, with no atom moved.", "Coordinates of k are in the reciprocal axes of the conventional cell.", "The remaining notes are on the crystal's structure and ground state.", "The gap of an oxide of Zn, Cd, In or tetravalent Sn in r²SCAN is often half the real one."], "caution": "The crystal's structure or ground state is in some doubt; see the notes after the results.", "values": {"r²SCAN_gap_without_the_coupling_eV": 2.15, "r²SCAN_gap_with_the_coupling_eV": 2.14, "valence_top_at": "near k = (0.08, −0.46, 0.12)", "conduction_bottom_at": "zone-boundary point k = (0.5, 0, 0.5)", "valence_spin_splitting_meV": 2, "conduction_spin_splitting_meV": 0, "conduction_spin_splitting_coefficient_α_eV_Å": 0.06}, "structure": {"cell": {"a": 5.696, "b": 8.108, "c": 9.25, "alpha": 69.43, "beta": 78.15, "gamma": 85.81}, "sites": [["Sr", "1a", 0, 0, 0], ["Sr", "1a", 0.3197, 0.5628, 0.9475], ["Mg", "1a", 0.9558, 0.402, 0.7855], ["Zn", "1a", 0.1336, 0.0841, 0.3913], ["Zn", "1a", 0.3139, 0.345, 0.3825], ["Sn", "1a", 0.5665, 0.9508, 0.5087], ["Sn", "1a", 0.744, 0.5913, 0.3992], ["P", "1a", 0.3892, 0.7991, 0.2102], ["P", "1a", 0.5114, 0.2156, 0.7093], ["P", "1a", 0.7943, 0.3374, 0.1758], ["P", "1a", 0.9449, 0.7451, 0.7259], ["O", "1a", -0.0129, 0.8095, 0.8532], ["O", "1a", 0.1551, 0.6214, 0.6964], ["O", "1a", 0.205, 0.9288, 0.2566], ["O", "1a", 0.2669, 0.2569, 0.7964], ["O", "1a", 0.3312, 0.7838, 0.0625], ["O", "1a", 0.3801, 0.6111, 0.3432], ["O", "1a", 0.5039, 0.0261, 0.71], ["O", "1a", 0.5332, 0.3782, 0.1606], ["O", "1a", 0.5533, 0.3377, 0.5326], ["O", "1a", 0.6497, 0.8548, 0.1922], ["O", "1a", 0.7176, 0.2399, 0.7842], ["O", "1a", 0.7208, 0.6262, 0.7734], ["O", "1a", 0.81, 0.1569, 0.3103], ["O", "1a", 0.9013, 0.4839, 0.2149], ["O", "1a", 0.923, 0.8998, 0.5704], ["O", "1a", 0.9499, 0.3269, 0.0223]], "relaxed_in": "r²SCAN", "starting_structure": "a calculated one from the Materials Project"}, "ground_state": {"method": "r²SCAN", "program": "dft", "energy_above_hull_meV_per_atom": 106, "magnetic_order": "none"}, "notes_on_the_results": {"notes": ["Without the coupling, neither edge is a threefold level that lies clear of the other bands, so no split-off energy is given.", "Spins at the valence edge: the band's two branches lie 1.6 meV apart. The edge lies 0.114 Å⁻¹ from the zone-boundary point k = (0, 0.5, 0), where time reversal makes them meet, and 1.8 meV higher than the band there. That is more than the splitting, so the edge has been moved by something else, and no linear coefficient describes it.", "Spins at the conduction edge: the band's two branches lie within 1 meV of each other. Near the zone-boundary point k = (0.5, 0, 0.5) they part by 2αk, with a linear coefficient α of 0.06 eV Å roughly along [1 0 0], under 0.05 roughly along [1 −3 1], and next to nothing at right angles to both. The spins mix Rashba's pattern with a radial one. Their component along any one axis makes up at most 88% of their squared length, with each direction of k weighted by its splitting squared. Rashba's pattern makes up 61% of the spins' squared length, with the same weights.", "The remaining notes are on the crystal's structure and ground state.", "Learned potentials relaxed some other structures of this formula and put them higher, and DFT didn't calculate them, so one may still be lower."]}, "run_times": {"this_property": ["r²SCAN+SOC single point with band energies (27 atoms, 36 k-points, with a search for the band edges over many further k-points): 2.3 min on 16 vCPUs (AMD EPYC)."]}}